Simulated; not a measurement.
{"material": "monolayer MoSe₂ on Ni(110)", "family": "contacts to monolayer semiconductors", "design": {"channel": "MoSe2", "contact": "Ni", "face": "(110)"}, "method": "r²SCAN+rVV10 with PAW at 420 eV and 0.1 eV of Gaussian smearing relaxes one sheet on a slab at least 6.5 Å thick, from a structure that the learned potential PET-MAD has chosen and relaxed. A metal's values are the mean of two thicknesses. The free sheet's band edges are HSE06's, with spin–orbit shifts from r²SCAN in VASP.", "check_against_measurements": {"summary": "Against published spectra of 18 monolayers on clean conductors (such as those of Bruix et al.), hole barriers were 0.20 eV off (root mean square, and 0.64 at worst), and the change from one channel to another 0.13 eV off, while three monolayer transistors' electron barriers (Xing et al. and Liu et al.) were 0.16 to 0.63 eV under the calculated ones. The change from one contact to another is much less sure: in those spectra it was 0.23 eV off, no better than predicting no change (0.20), and in devices, mostly of thicker flakes that were calculated as one sheet, it was 0.34 eV off against 0.42, a gain that rests on one laboratory's series, with only 5 of 14 large calculated changes measured at half their size or more. One more measured contact gave no result, as its relaxation didn't settle. A later comparison, with one spectrum each of MoSSe, WSSe, PtTe₂, phosphorene, arsenene and PbI₂ (such as that of Sakano et al.), was worse: their hole barriers were 0.38 eV off (0.73 for phosphorene), and a change of channel 0.41 eV, against 0.73 for predicting none. Beyond those, only the dichalcogenides of Mo and W, PtSe₂, InSe and GaSe were compared. The other properties, the metallic compounds and most of the other contacts weren't.", "properties": {"electron barrier": {"bar": "missed, with an error of 0.23 eV in a change of contact in spectra, against 0.20 for predicting no change, though it met the bar in devices and, over all the spectra, for a change of channel", "least_change_taken_as_resolved": "0.45 eV"}, "hole barrier": {"bar": "missed, with an error of 0.23 eV in a change of contact in spectra, against 0.20 for predicting no change, though it met the bar in devices and, over all the spectra, for a change of channel", "least_change_taken_as_resolved": "0.45 eV"}}, "failed": {"a barrier's change between two contacts, against spectra": "an error in a change of 0.23 eV, against a bar of 0.40 and 0.20 for predicting no change, though it beat that against devices"}}, "no_result": "The electrons did not reach self-consistency.", "run_times": ["starting structure from the learned potential PET-MAD, 2 runs (97 to 107 atoms): 55 to 74 s each on 16 vCPUs (AMD EPYC, Intel Xeon).", "r²SCAN+rVV10 relaxation in our DFT code, 2 runs (97 to 107 atoms): 1,105 to 1,803 s each on 60 vCPUs (AMD EPYC).", "r²SCAN+rVV10 single points on the whole and its two parts in our DFT code, with no result: 2,845 s on 60 vCPUs (AMD EPYC).", "r²SCAN+rVV10 single point in our DFT code, 2 runs (97 to 107 atoms): 3,778 to 6,563 s each on 60 vCPUs (AMD EPYC, Intel Xeon).", "r²SCAN+rVV10 single points on the whole and its two parts in our DFT code (97 atoms): 6,322 s on 60 vCPUs (AMD EPYC)."]}